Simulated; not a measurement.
{"material": "amorphous SiO₂/largely crystalline HfO₂ with an oxide layer of 75% P and 25% In", "family": "dipole layers between amorphous silica and largely crystalline hafnia", "design": {"dopant": "P", "codopant": "In", "share": 25}, "added_cations_1e14_per_cm2": {"In": 1.81, "P": 5.44}, "method": "Learned potentials made this structure. NEP89 quenched the two films, and PET-MAD relaxed them, and then, with every mass set to 25 u, melted the middle of the stack at 5000 K, held it at 3200 K for 4.5 ps, cooled it to 1400 K in 9 ps and then to 100 K, and relaxed it. r²SCAN at 500 eV (PAW, Γ point, dipole correction) then relaxed it for up to 12 steps, towards 0.12 eV/Å. Atoms tagged 0 stayed where the potentials put them, and those tagged 2 moved as one body. The undoped stacks' and crystalline oxides' values were calculated beforehand in the DFT code, with the same PAW files. A threshold shift is the vacuum step of a blank, which is the same stack with a layer of HfO₂, less this stack's. In trials with P alone, no chain of bonds joined the silica to the hafnia in 3 of 16 cells. The shift of such a cell is that of two separate faces with the oxide between them, and not of a bonded gate stack.", "check_against_measurements": "This method missed its check: for six elements, differences between mean shifts were 0.32 V off, where 0.25 was allowed and predicting no change gives 0.44. That supports a large change's direction, and not its size. The other quantities are unchecked. No measured shift was compared for In. No measured shift was compared for P.", "limits": "There is no silicon channel, gate metal or fixed charge, and the layer was put at the interface by hand. The potentials have no explicit long-range electrostatics. PET-MAD's energies favour large dipoles more than r²SCAN's do, so it probably exaggerates differences between layers. The slab's free faces can set its gap. The melt's height is fixed by an assumed volume for each oxide, which the added thickness mostly repeats.", "note": "This is one small glass. Its step scatters from glass to glass by 0.6 to 1.2 V, depending on the layer, so only the mean of many is a prediction. A state's shares are as the DFT code divides it among the atoms, and another division would give other shares.", "zero_of_the_shifts": "The blank only adds HfO₂ to HfO₂, which should shift nothing, yet its vacuum step lies 0.26 ± 0.05 V from that of the stack with no layer, for an unknown cause. So the zero of these shifts is unsure by about that much, and those from the blank were mostly more negative than the measured ones.", "threshold_shift_of_all_cells_V": {"mean": -0.354, "standard_error": 0.098, "cells": 124, "mean_from_the_stack_with_no_layer": -0.081}, "r2SCAN": {"vacuum_step_hafnia_less_silica_eV": -1.863, "slab_gap_eV": 4.049, "highest_filled_state_shares": {"Si": 0.03, "O": 0.95, "Hf": 0.0, "P": 0.0, "In": 0.01}, "lowest_empty_state_shares": {"Si": 0.0, "O": 0.41, "Hf": 0.58, "P": 0.0, "In": 0.0}, "threshold_shift_V": 0.458, "largest_force_left_eV_per_angstrom": 0.093, "dopants": {"In": {"effective_coordination_number": 4.77, "oxygen_bond_angstrom": 2.115, "share_of_its_oxygens_on_Si": 0.44, "share_of_its_oxygens_on_Hf": 0.33}, "P": {"effective_coordination_number": 3.92, "oxygen_bond_angstrom": 1.533, "share_of_its_oxygens_on_Si": 0.04, "share_of_its_oxygens_on_Hf": 0.83}}, "Si_O_Si_bridges": 46, "oxygens_on_one_Si": 4, "O_O_bonds": 0}, "structure_from_the_learned_potentials": {"cell_angstrom": [10.5, 10.5, 30.0], "elements": "Si O Si O O Si Si O Si O O O O Si O Si O O O O Si O Si O O Si Si Si O O O O Si O O Si O O O Si O O O Si O Si O O O O O O O Si Si O O O O O O O Si Si Si O Si O O Si O O O Hf O O O Hf Hf O Hf O O O O O O O O O O Hf O O O Hf O O O Hf O O O O O Hf O O O Hf O Hf O Hf Hf O Hf O O O O O Hf Hf O Hf Hf O O O Hf O Hf Hf O O Hf O O O Hf O Hf Hf O P O In O O O O P O P O O In O O O P O P O O O O P O", "tags": "00001100011011111111101000011110101011010100110101001100111000000000110012211121221212212221111111212211222122122122121112221111221221122122211111111111111111111111111111", "positions_angstrom": [[4.75, 7.036, 8.674], [2.42, 5.132, 5.928], [0.911, 1.338, 6.193], [9.968, 1.146, 5.424], [8.436, 0.742, 11.985], [7.328, 5.651, 9.318], [4.015, 5.354, 6.306], [6.361, 6.863, 8.884], [9.177, 10.267, 5.857], [10.17, 7.944, 9.863], [5.777, 0.504, 11.841], [8.077, 5.046, 8.027], [2.097, 3.859, 12.556], [4.338, 0.67, 11.079], [6.44, 4.618, 10.207], [9.091, 7.474, 10.978], [3.153, 4.385, 10.244], [9.599, 6.811, 12.458], [4.556, 0.798, 9.47], [2.054, 8.775, 9.553], [1.778, 4.701, 9.432], [4.184, 5.686, 7.915], [2.983, 8.398, 10.85], [8.884, 2.545, 8.139], [4.571, 6.675, 5.518], [6.017, 2.934, 6.281], [1.333, 4.062, 6.522], [7.072, 1.347, 11.368], [2.235, 7.774, 12.143], [7.38, 5.241, 12.694], [3.53, 9.836, 11.381], [9.097, 10.41, 7.497], [0.608, 3.577, 11.935], [2.568, 8.235, 5.537], [3.652, 2.053, 11.556], [8.727, 3.839, 7.166], [0.044, 9.862, 12.126], [7.085, 1.286, 9.746], [7.56, 3.459, 6.076], [8.933, 5.467, 13.112], [10.188, 4.301, 6.529], [6.984, 2.822, 11.979], [1.618, 2.688, 5.687], [0.97, 7.788, 8.89], [1.503, 6.25, 9.056], [10.008, 0.689, 11.477], [4.386, 8.223, 7.614], [0.323, 1.993, 11.957], [6.209, 0.022, 7.533], [9.899, 0.697, 9.883], [0.701, 8.116, 7.355], [10.209, 9.089, 5.337], [0.582, 4.156, 10.411], [3.464, 3.667, 11.672], [6.171, 10.5, 5.903], [0.667, 1.459, 7.793], [8.471, 6.147, 10.306], [4.829, 4.324, 12.273], [4.125, 7.422, 10.143], [5.818, 1.536, 5.442], [7.659, 10.104, 5.327], [1.819, 3.884, 8.043], [4.148, 8.184, 5.991], [5.887, 1.155, 8.643], [1.2, 8.951, 6.051], [4.926, 4.071, 5.889], [9.696, 1.158, 8.383], [5.078, 9.391, 5.402], [9.923, 4.242, 12.803], [6.391, 4.303, 11.798], [1.77, 10.483, 6.063], [5.759, 2.565, 7.852], [6.812, 7.474, 20.837], [4.332, 2.464, 24.248], [0.331, 9.467, 22.66], [6.814, 4.107, 20.835], [7.622, 10.062, 19.292], [5.302, 2.719, 20.6], [6.998, 7.714, 23.146], [8.87, 5.554, 14.779], [4.334, 5.962, 24.247], [3.188, 0.714, 24.67], [4.21, 4.286, 20.656], [5.63, 7.712, 24.618], [1.629, 1.891, 15.547], [0.334, 5.966, 22.66], [5.582, 9.466, 22.662], [0.443, 2.464, 18.458], [0.379, 4.213, 24.615], [8.108, 2.464, 22.857], [8.11, 5.964, 22.855], [8.02, 4.216, 19.028], [8.665, 6.068, 19.311], [7.624, 0.495, 14.475], [1.43, 0.691, 20.92], [5.444, 5.914, 20.619], [7.814, 2.124, 19.012], [7.774, 8.179, 17.355], [8.438, 4.214, 24.668], [10.356, 5.83, 20.591], [5.579, 2.465, 22.661], [3.19, 7.715, 24.669], [6.117, 5.209, 18.641], [1.569, 7.812, 20.85], [0.328, 2.463, 22.657], [9.583, 2.463, 24.245], [3.187, 4.214, 24.673], [3.765, 5.718, 17.955], [5.629, 4.213, 24.618], [9.586, 9.463, 24.248], [4.098, 7.213, 20.355], [9.583, 5.963, 24.245], [0.382, 0.715, 24.617], [6.014, 8.331, 16.213], [1.746, 4.214, 23.144], [2.86, 9.465, 22.858], [0.467, 2.497, 20.48], [5.582, 5.963, 22.66], [1.324, 8.6, 16.053], [6.766, 8.355, 14.511], [9.517, 7.888, 20.894], [8.44, 0.716, 24.672], [4.334, 9.464, 24.247], [6.996, 0.714, 23.147], [9.442, 3.939, 20.389], [8.125, 8.059, 19.458], [5.31, 1.577, 16.994], [0.954, 5.892, 19.022], [2.857, 2.465, 22.859], [2.861, 5.963, 22.858], [2.607, 6.91, 19.18], [5.63, 0.716, 24.619], [1.746, 0.713, 23.143], [0.381, 9.407, 20.52], [5.648, 10.172, 16.896], [8.108, 9.464, 22.864], [1.748, 7.714, 23.144], [1.363, 4.19, 21.056], [8.439, 7.711, 24.672], [0.381, 7.715, 24.616], [6.996, 4.214, 23.144], [7.163, 2.001, 16.4], [9.645, 8.776, 16.643], [0.207, 2.79, 16.564], [8.934, 4.393, 17.08], [2.74, 0.873, 15.299], [4.882, 1.857, 18.906], [1.142, 8.866, 13.514], [2.462, 10.447, 14.158], [5.681, 6.265, 16.444], [6.856, 1.107, 21.014], [4.076, 1.577, 15.32], [9.664, 5.392, 16.102], [9.019, 0.25, 16.598], [5.105, 5.218, 17.38], [3.832, 8.304, 16.036], [9.375, 0.841, 20.516], [8.158, 9.286, 13.318], [9.305, 2.254, 15.255], [2.759, 0.037, 16.689], [0.488, 4.643, 15.844], [7.938, 0.889, 19.933], [8.028, 8.575, 11.416], [8.239, 1.201, 15.641], [9.903, 6.731, 16.704], [5.057, 3.816, 16.846], [9.807, 8.832, 14.591], [2.587, 8.661, 18.213], [2.655, 8.943, 16.712], [10.134, 9.015, 18.647]]}, "structure_after_r2SCAN": {"cell_angstrom": [10.5, 10.5, 30.0], "elements": "Si O Si O O Si Si O Si O O O O Si O Si O O O O Si O Si O O Si Si Si O O O O Si O O Si O O O Si O O O Si O Si O O O O O O O Si Si O O O O O O O Si Si Si O Si O O Si O O O Hf O O O Hf Hf O Hf O O O O O O O O O O Hf O O O Hf O O O Hf O O O O O Hf O O O Hf O Hf O Hf Hf O Hf O O O O O Hf Hf O Hf Hf O O O Hf O Hf Hf O O Hf O O O Hf O Hf Hf O P O In O O O O P O P O O In O O O P O P O O O O P O", "tags": "00001100011011111111101000011110101011010100110101001100111000000000110012211121221212212221111111212211222122122122121112221111221221122122211111111111111111111111111111", "positions_angstrom": [[4.75, 7.036, 8.674], [2.42, 5.132, 5.928], [0.911, 1.338, 6.193], [9.968, 1.146, 5.424], [8.455, 0.79, 11.936], [7.316, 5.642, 9.31], [4.015, 5.354, 6.306], [6.361, 6.863, 8.884], [9.177, 10.267, 5.857], [10.178, 7.938, 9.848], [5.777, 0.508, 11.835], [8.077, 5.046, 8.027], [2.098, 3.891, 12.54], [4.338, 0.682, 11.078], [6.432, 4.63, 10.223], [9.077, 7.466, 10.927], [3.17, 4.388, 10.233], [9.575, 6.826, 12.419], [4.557, 0.807, 9.472], [2.06, 8.787, 9.53], [1.799, 4.714, 9.419], [4.184, 5.686, 7.915], [3.008, 8.408, 10.804], [8.884, 2.545, 8.139], [4.571, 6.675, 5.518], [6.017, 2.934, 6.281], [1.333, 4.062, 6.522], [7.066, 1.355, 11.356], [2.272, 7.738, 12.076], [7.376, 5.24, 12.72], [3.522, 9.846, 11.361], [9.097, 10.41, 7.497], [0.622, 3.597, 11.9], [2.568, 8.235, 5.537], [3.658, 2.068, 11.562], [8.727, 3.839, 7.166], [0.026, 9.908, 12.199], [7.087, 1.294, 9.737], [7.56, 3.459, 6.076], [8.94, 5.474, 13.078], [10.188, 4.301, 6.529], [6.957, 2.824, 11.977], [1.618, 2.688, 5.687], [0.97, 7.788, 8.89], [1.532, 6.263, 9.05], [10.027, 0.724, 11.462], [4.386, 8.223, 7.614], [0.373, 2.009, 11.922], [6.209, 0.022, 7.533], [9.934, 0.678, 9.872], [0.701, 8.116, 7.355], [10.209, 9.089, 5.337], [0.593, 4.179, 10.385], [3.468, 3.682, 11.666], [6.171, 10.5, 5.903], [0.667, 1.459, 7.793], [8.476, 6.125, 10.284], [4.821, 4.346, 12.286], [4.142, 7.422, 10.135], [5.818, 1.536, 5.442], [7.659, 10.104, 5.327], [1.819, 3.884, 8.043], [4.148, 8.184, 5.991], [5.887, 1.155, 8.643], [1.2, 8.951, 6.051], [4.926, 4.071, 5.889], [9.696, 1.158, 8.383], [5.078, 9.391, 5.402], [9.903, 4.238, 12.734], [6.382, 4.311, 11.813], [1.77, 10.483, 6.063], [5.759, 2.565, 7.852], [7.14, 7.166, 20.649], [4.689, 2.184, 24.056], [0.689, 9.188, 22.467], [7.171, 3.831, 20.619], [8.012, 9.77, 19.167], [5.665, 2.434, 20.411], [7.355, 7.434, 22.953], [9.007, 5.536, 14.749], [4.692, 5.682, 24.054], [3.546, 0.434, 24.477], [4.566, 3.989, 20.517], [5.988, 7.432, 24.425], [2.235, 2.022, 15.473], [0.691, 5.686, 22.467], [5.939, 9.186, 22.469], [0.889, 2.304, 18.271], [0.736, 3.934, 24.422], [8.465, 2.184, 22.664], [8.467, 5.684, 22.662], [8.384, 3.945, 18.843], [9.054, 5.788, 19.144], [8.0, 0.455, 14.432], [1.809, 0.429, 20.737], [5.748, 5.625, 20.421], [8.252, 1.844, 18.853], [8.079, 7.948, 17.215], [8.795, 3.934, 24.475], [10.755, 5.57, 20.384], [5.936, 2.185, 22.468], [3.547, 7.435, 24.476], [6.463, 4.972, 18.436], [1.915, 7.538, 20.653], [0.686, 2.183, 22.464], [9.941, 2.183, 24.052], [3.545, 3.935, 24.48], [4.111, 5.537, 17.765], [5.987, 3.933, 24.424], [9.944, 9.183, 24.055], [4.418, 6.942, 20.154], [9.94, 5.683, 24.052], [0.739, 0.435, 24.424], [6.339, 8.201, 16.059], [2.104, 3.934, 22.951], [3.217, 9.185, 22.665], [0.846, 2.24, 20.291], [5.94, 5.684, 22.468], [1.666, 8.551, 15.858], [7.069, 8.27, 14.369], [9.865, 7.634, 20.714], [8.798, 0.436, 24.479], [4.691, 9.184, 24.054], [7.354, 0.434, 22.954], [9.823, 3.674, 20.186], [8.46, 7.752, 19.306], [5.744, 1.459, 16.743], [1.36, 5.633, 18.814], [3.214, 2.185, 22.666], [3.218, 5.683, 22.665], [2.943, 6.767, 18.941], [5.987, 0.436, 24.426], [2.104, 0.433, 22.95], [0.731, 9.165, 20.342], [6.076, 10.06, 16.747], [8.466, 9.184, 22.671], [2.106, 7.434, 22.951], [1.731, 3.923, 20.866], [8.797, 7.431, 24.479], [0.738, 7.435, 24.423], [7.353, 3.934, 22.951], [7.629, 1.989, 16.315], [9.924, 8.609, 16.541], [0.708, 2.809, 16.419], [9.382, 4.214, 16.924], [3.139, 0.843, 15.119], [5.305, 1.712, 18.644], [1.318, 8.881, 13.457], [2.63, 10.504, 13.998], [6.016, 6.13, 16.281], [7.228, 0.841, 20.826], [4.561, 1.342, 15.032], [9.976, 5.296, 15.936], [9.244, 0.039, 16.612], [5.451, 5.049, 17.173], [4.18, 8.25, 15.821], [9.763, 0.556, 20.366], [8.443, 9.272, 13.221], [9.87, 1.96, 15.261], [3.121, -0.024, 16.498], [0.78, 4.615, 15.489], [8.332, 0.611, 19.768], [8.052, 8.605, 11.331], [8.658, 1.062, 15.628], [10.271, 6.584, 16.617], [5.374, 3.669, 16.586], [10.038, 8.707, 14.539], [2.959, 8.553, 18.006], [3.004, 8.877, 16.508], [10.532, 8.779, 18.49]]}, "run_times": ["melt and quench of 2 cells with the learned potential PET-MAD, 64 runs (170 atoms): 2,141 to 4,055 s each on 4 vCPUs (AMD EPYC, Intel Xeon).", "r²SCAN relaxation, 128 runs (170 atoms): 120 to 1,456 s each on 16 vCPUs (AMD EPYC, Intel Xeon).", "HSE06 single point, 4 runs (170 atoms): 403 to 1,291 s each on 16 vCPUs (AMD EPYC, Intel Xeon)."]}